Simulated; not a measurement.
{"formula": "ZnGeO3", "space_group": "R3c", "property": "core-level binding energy in X-ray photoemission", "of": {"line": "Zn 2p3/2"}, "method": {"name": "HSE06 without the valence electrons' spin–orbit coupling, with a core electron taken out of one atom in a supercell of 80 atoms, and the valence electrons relaxed (ΔSCF)", "program": "dft", "known_error": "In our tests without moments, this calculation in HSE06 put 15 measured lines of elements past Ti too low by 0.4 to 2.8 eV, so only differences between one element's crystals should be set against measurements."}, "notes": ["The hole leaves the supercell charged. The DFT code adds 0.53 eV for its periodic images, with the electrons' permittivity of 4.2 to 4.3 that it gives in r²SCAN.", "Counted from the valence band's top, an energy tells as much of that top as of the atom's charge, and a spectrum that is counted from the Fermi level would lie higher.", "The energies are the calculation's own, with no measured line to set their scale. In the supercell, the DFT code's search for a lower state of the electrons was off. Satellites, vibrations and surfaces are left out.", "The remaining notes are on the crystal's structure and ground state.", "The gap of an oxide of Zn, Cd, In or tetravalent Sn in r²SCAN is often half the real one."], "values": {"binding_energy_from_the_valence_band_top_eV": 1016.25, "counted_from": "the valence band's top"}, "structure": {"cell": {"a": 5.016, "c": 13.051}, "sites": [["Zn", "6a", 0, 0, 0], ["Ge", "6a", 0, 0, 0.2238], ["O", "18b", 0.0542, 0.345, 0.2967]], "relaxed_in": "r²SCAN", "starting_structure": "a calculated one from the Open Quantum Materials Database"}, "ground_state": {"method": "r²SCAN", "program": "dft", "energy_above_hull_meV_per_atom": 81, "magnetic_order": "none"}, "notes_on_the_results": {"notes": ["The same calculation in plain r²SCAN gives 1022.44 eV. Part of that difference is the core's own, and alike in all of the element's crystals.", "The remaining notes are on the crystal's structure and ground state.", "Another structure of this formula, one from the Materials Project in space group R-3, lies 65 meV per atom below the crystal."]}, "run_times": {"this_property": ["HSE06 single point (10 atoms, 72 k-points): 12 s on 16 vCPUs (AMD EPYC).", "r²SCAN DFPT permittivity and Born charges with their ground state (10 atoms, 6×6×6 k-mesh, 6×6×6 k-mesh for the density and further k-points of its own for the field's response): 6 s on 16 vCPUs (AMD EPYC).", "pydefect, image-charge correction: 2 s on 4 vCPUs (AMD EPYC).", "HSE06 ΔSCF core-level binding energy from a ground state and a spin-polarised core-hole run (80 atoms, 9 k-points): 14 min on 16 vCPUs (AMD EPYC).", "r²SCAN single point (10 atoms, 72 k-points): 6 s on 4 vCPUs (Intel Xeon).", "r²SCAN ΔSCF core-level binding energy from a ground state and a spin-polarised core-hole run (80 atoms, 9 k-points): 2.7 min on 16 vCPUs (Intel Xeon).", "Together these used 4.4 vCPU-hours."]}}